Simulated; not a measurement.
{"formula": "K2CeYS4", "space_group": "P2/m", "property": "relaxed structure and formation energy", "method": {"name": "r²SCAN+rVV10", "program": "dft"}, "notes": ["A learned potential took the relaxation's first steps, and DFT finished it. No distortion of lower symmetry was looked for, except any that an order of spins or orbitals brings, so the crystal may be unstable against one.", "The hull is built from a list of measured and predicted phases of these elements, in the same method. Most of those were relaxed by a learned potential and then loosely by DFT, which in a few left the potential's cell as it was.", "In our tests the cohesive energies of 22 transition metals missed by 0.4 eV per atom on average, and a compound carries its elements' errors in proportion.", "A label such as K1 counts that element's sites, in the structure's order.", "The formation energy is relative to bcc K, fcc Ce, hcp Y (ferromagnetic in r²SCAN+rVV10, unlike the real metal; the moments lower that metal by about 40 meV per Y atom) and orthorhombic S₈.", "Our list of phases has no other structure of this formula, so none was compared.", "r²SCAN leaves the 4f electron of trivalent Ce at the Fermi level, which can make an insulator a metal. A partly filled 4f shell has several states in r²SCAN, and a calculation can end in one that is up to 0.1 eV per atom above the lowest.", "Beside the open 4f shell of trivalent Ce, Eu or Yb, the gap in r²SCAN+rVV10 usually opens at the 4f levels, and was 4 to 8 times too narrow in our tests on five oxides.", "r²SCAN+rVV10 can choose the wrong magnetic order, or give one to a crystal that really has none.", "The moment on Ce is the spin alone, without the orbital moment, which opposes the spin and is usually larger."], "caution": "Some of these results are doubtful; see the notes after them.", "structure": {"cell": {"a": 7.146, "b": 4.12, "c": 7.642, "beta": 108.1}, "sites": [["K", "1a", 0, 0, 0], ["K", "1e", 0.5, 0.5, 0], ["Ce", "1f", 0, 0.5, 0.5], ["Y", "1g", 0.5, 0, 0.5], ["S", "2m", 0.2454, 0, 0.7088], ["S", "2n", 0.273, 0.5, 0.2945]], "relaxed_in": "r²SCAN+rVV10", "before_relaxation": {"source": "a calculated one from the Alexandria database", "space_group": "P2/m", "cell": {"a": 7.168, "b": 4.14, "c": 7.742, "beta": 107.93}, "sites": [["K", "1a", 0, 0, 0], ["K", "1e", 0.5, 0.5, 0], ["Ce", "1f", 0, 0.5, 0.5], ["Y", "1g", 0.5, 0, 0.5], ["S", "2m", 0.2423, 0, 0.7052], ["S", "2n", 0.2725, 0.5, 0.2972]]}}, "values": {"formation_energy_eV_per_atom": -2.168, "energy_above_hull_meV_per_atom": 7, "cohesive_energy_eV_per_atom": 5.02, "band_gap_eV": 0.69, "gap_is_direct": true, "least_direct_gap_eV": 0.69, "density_g_per_cm3": 3.38, "volume_Å3_per_atom": 26.73, "magnetic_order": "ferromagnetic", "kind_of_order_is_decided_in_this_method": false, "net_moment_μB_per_formula_unit": 1.0, "dimensions_of_bonding": 3, "is_polar": false, "nearest_neighbours_Å": {"Y–S": 2.77, "Ce–S": 2.85, "K–S": 3.16}, "neighbours": {"K1": "6 S (4 at 3.22 and 2 at 3.23 Å) [KS₆ octahedron, angles 79 to 101°]", "K2": "6 S at 3.16 Å [KS₆ octahedron, angles 79 to 101°]", "Ce": "6 S (4 at 2.85 and 2 at 2.86 Å) [CeS₆ octahedron, angles 84 to 96°]", "Y": "6 S (2 at 2.77 and 4 at 2.79 Å) [YS₆ octahedron, angles 85 to 95°]", "S1": "1 Y at 2.77 Å, 2 Ce at 2.85 Å and 3 K (2 at 3.16 and 1 at 3.23 Å)", "S2": "2 Y at 2.79 Å, 1 Ce at 2.86 Å and 3 K (1 at 3.16 and 2 at 3.22 Å)"}, "lowest_mixture_of_other_formulas": [{"formula": "KCeS2", "space_group": "R-3m", "share_of_atoms": 0.5, "formation_energy_eV_per_atom": -2.144, "structure_is_from": "the Materials Project"}, {"formula": "KYS2", "space_group": "R-3m", "share_of_atoms": 0.5, "formation_energy_eV_per_atom": -2.206, "structure_is_from": "the Materials Project"}], "energy_above_that_mixture_meV_per_atom": 7}, "notes_on_the_results": {"notes": ["The lowest orders that were compared lie within 1 meV per magnetic atom of each other, so in this method the crystal would order only below about 10 K, if at all, unless other pairs of spins couple more strongly.", "Through its 6 S, Ce shares edges with 2 Ce and 4 Y. Through its 6 S, Y shares edges with 4 Ce and 2 Y. That count leaves out K.", "The magnetic order is undecided, since the lowest states are too close to rank with confidence.", "The band gap is direct, at the zone-boundary point k = (0.5, 0.5, −0.5). Both edges of the gap belong to the majority spin. The valence bands are as high at the zone-boundary point k = (0.5, 0.5, 0), to within 0.01 eV. Here k is in the reciprocal axes of the conventional cell."], "on_the_method": {"known_error": "On compounds with a large volume per atom in our tests, it missed measured formation enthalpies by 0.06 eV per atom and volumes by 1.7% on average. Its competing phases and elements may have used any of our builds. Put on one zero, their energies agreed within 0.13 meV per atom in nine of ten, but about one magnetic run in fifty ended in another state."}}, "run_times": {"relaxation_and_ground_state": ["The learned potential PET-MAD, first guess at the structure, which DFT may not use (8 atoms): 10 s on 4 vCPUs (AMD EPYC).", "r²SCAN+rVV10 single point, 5 runs (8 atoms, spin-polarised): from 22 s to 61 s (both of those: 96 k-points, light settings) on 4 vCPUs, summing to 3.7 min.", "r²SCAN+rVV10 single point, 10 runs (spin-polarised): from 14 s (16 atoms, 48 k-points, light settings) to 2.3 min (16 atoms, 100 k-points) on 16 vCPUs (Intel Xeon), summing to 6.5 min.", "r²SCAN+rVV10 relaxation (8 atoms, 96 k-points, spin-polarised, 5 steps): 70 s on 16 vCPUs (Intel Xeon).", "r²SCAN+rVV10 single point (8 atoms, 96 k-points, light settings): 11 s on 4 vCPUs (Intel Xeon).", "r²SCAN+rVV10 single point with band energies, 2 runs (8 atoms, 200 k-points, spin-polarised): 45 s (bands at 187 k-points) and 46 s (bands at 48 k-points) on 16 vCPUs (Intel Xeon).", "Together these used 2.7 vCPU-hours."]}}